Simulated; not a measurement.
{"formula": "Ba3Sb2", "space_group": "R-3c", "property": "Mössbauer parameters", "of": {"nucleus": "121Sb"}, "method": {"name": "r²SCAN+rVV10", "program": "dft", "known_error": "In our tests its isomer shifts missed 16 measured ones by 0.5 mm/s on average, and its quadrupole couplings missed 83 measured ones of various elements, three of them Sb's, by 10% in the median."}, "notes": ["The parameters are for atoms at rest. Velocities are for the γ ray of 37.13 keV. The coupling is eQVzz, for the ground level's tabulated quadrupole moment Q of −543 mb (Stone, IAEA, INDC(NDS)-0833, 2021).", "The isomer shift is against InSb, from the density at the nucleus by a straight line that is fitted to the measured shifts of 16 sites. In our tests that line put InSb itself at +0.47 mm/s, and not at zero. How well it ranks similar crystals hasn't been tested.", "Spin–orbit coupling is left out, which can move the gradients at and beside Sb. In our tests it moved some heavy elements' by next to nothing, and Bi's in Bi₂Se₃ by over half.", "The remaining notes are on the crystal's structure and ground state.", "The gap in r²SCAN+rVV10 is typically 20 to 30% too narrow, by our tests."], "caution": "The crystal's structure or ground state is in some doubt; see the notes after the results.", "values": {"sites": {"Sb": {"isomer_shift_mm_per_s": 1.01, "quadrupole_coupling_mm_per_s": -0.84, "Vzz_1e21_V_per_m2": 1.93, "asymmetry": 0, "Vzz_axis": "along c"}}}, "structure": {"cell": {"a": 8.829, "c": 22.742}, "sites": [["Ba", "18e", 0.2907, 0, 0.25], ["Sb", "12c", 0, 0, 0.1434]], "relaxed_in": "r²SCAN+rVV10", "starting_structure": "a calculated one from the Alexandria database"}, "ground_state": {"method": "r²SCAN+rVV10", "program": "dft", "energy_above_hull_meV_per_atom": 109, "magnetic_order": "none"}, "notes_on_the_results": {"notes": ["By Löwdin's projections, Sb's valence shell holds 1.55 s and 4.10 p electrons, of which the p orbital along the axis of Vzz holds 1.37 electrons, and the two across it 1.37 each on average. These counts move charge from anions to cations, so they compare only between sites with like neighbours, and to about 0.03 electron. In our tests an imbalance of under 0.2 electron followed the gradient poorly. In a few test crystals an s electron was worth about −19 mm/s of shift, and a p electron +1.", "The remaining notes are on the crystal's structure and ground state.", "The crystal lies 109 meV per atom above another structure of this formula, one from our own calculations in space group Pnma."]}, "run_times": {"this_property": ["r²SCAN+rVV10 single point with electric field gradients (10 atoms, 108 k-points): 29 s on 4 vCPUs (Intel Xeon).", "r²SCAN+rVV10 single point (10 atoms, 108 k-points): 39 s on 4 vCPUs (Intel Xeon).", "Together these used 4.5 vCPU-minutes."]}}